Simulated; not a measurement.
{"formula": "Cu2GeS3", "space_group": "Cc", "property": "the band gap in LAK, TASK, mTASK or HLE17, semilocal stand-ins for a hybrid", "method": {"name": "a meta-GGA made for gaps, starting from the crystal as relaxed in r²SCAN", "program": "VASP 6.6.1", "settings": {"functional": "HLE17"}, "run_in": "HLE17", "in_general": "Each meta-GGA is self-consistent on the ground state's structure and magnetic order, without spin–orbit coupling. In our tests against measured gaps, mean errors for s–p semiconductors and wide-gap insulators were: TASK +0.1 and −0.5 eV, mTASK +0.4 and +0.5, LAK −0.2 and −2.4, HLE17 −0.3 and −1.7, and r²SCAN −0.6 and −2.5. All were low for oxides with empty d shells, and TASK averaged −0.7 in oxides and fluorides. VASP gives the levels, and our own scripts find the band edges. Any check in GPAW calls Libxc through a wrapper of our own for LAK and HLE17, and makes some of its PAW files afresh.", "caveats": ["HLE17's authors scaled its exchange and correlation empirically, partly to match semiconductors' measured band gaps, and this crystal may have been among those used."]}, "structure": {"cell": {"a": 6.423, "b": 11.211, "c": 6.443, "beta": 109.05}, "sites": [["Cu", "4a", 0, 0.0848, 0], ["Cu", "4a", 0.0043, 0.2521, 0.4993], ["Ge", "4a", 0.02, 0.4126, 0.0186], ["S", "4a", 0.3796, 0.0824, 0.1328], ["S", "4a", 0.3807, 0.2471, 0.6259], ["S", "4a", 0.384, 0.4155, 0.1243]], "relaxed_in": "r²SCAN", "starting_structure": "a calculated one from the Materials Project"}, "values": {"band_gap_in_HLE17_in_eV": 0.47, "excess_of_the_least_direct_gap_over_the_band_gap_in_HLE17_in_eV": 0}, "notes_on_the_results": {"notes": ["Band gap in HLE17, by VASP, on the structure that r²SCAN gave: 0.47 eV, direct, at Γ.", "Band gap in r²SCAN itself, by our DFT code in the ground state: 0.43 eV, direct, at Γ."]}, "run_times": {"this_calculation": ["VASP, HLE17 ground state and band-edge search (12 atoms, 100 k-points): 13 min on 16 vCPUs (Intel Xeon)."]}}